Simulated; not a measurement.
{"formula": "LaYAgAu", "space_group": "F-43m", "property": "optical response and colour of a metal", "method": {"name": "r²SCAN", "program": "dft", "known_error": "In our tests on 21 metals, its reflectance near 633 nm missed the measured one by 4 percentage points in the median, but by 19 to 28 in copper, TiN and AuAl₂, and in an earlier test by 38 in VN."}, "notes": ["The spectrum is that of independent particles, without local fields or spin–orbit coupling. The free electrons' damping isn't calculated, but taken as 0.1 eV. The transitions between bands are smeared by 0.1 eV, and their lifetimes, which would smooth peaks and dips, are left out.", "A reflectance is a flat surface's at normal incidence, and the colour is that of its mirror reflection in daylight. They and ε are means over polarisations. The film is free-standing and has that mean ε, and the sunlight is AM1.5G. The sphere is far smaller than the wavelength, and a value for a range is a mean over photon energy. The dip is the lowest clear local minimum from 390 to 750 nm, and its place is only rough.", "r²SCAN puts the filled d bands of Ag and Au too high, so any transitions from them begin too low, in a true metal by some tenths of an eV. r²SCAN misplaces the f levels of La, so the transitions from or to them are unreliable.", "The lowest plasmon is taken as the first energy at which ε₁ rises through zero with an ε₂ under 2, or under 5 if that zero is sharp. The strongest peak of energy loss can lie far higher. Over 8 eV ε₁ often grazes zero, so the plasmon can be many eV wide, and another zero could have counted. Its energy hasn't been tested against measurement."], "structure": {"cell": {"a": 7.407}, "sites": [["La", "4a", 0, 0, 0], ["Y", "4b", 0.5, 0.5, 0.5], ["Ag", "4c", 0.25, 0.25, 0.25], ["Au", "4d", 0.75, 0.75, 0.75]], "relaxed_in": "r²SCAN", "starting_structure": "a calculated one from the Open Quantum Materials Database"}, "values": {"unscreened_plasma_energy_of_free_electrons_eV": 4.49, "lowest_plasmon_eV": 11.48, "interband_onset_eV": null, "reflectance_percent": {"450 nm": 52, "550 nm": 39, "633 nm": 51, "650 nm": 53}, "permittivity_at_633_nm": {"ε1": -3.7, "ε2": 8.3}, "dip_in_reflectance": {"wavelength_nm": 540, "reflectance_percent": 39}, "interband_ε2": {"0.5 eV": 51, "0.75 eV": 43, "1 eV": 31, "1.25 eV": 16, "1.5 eV": 11, "2 eV": 7.8, "3 eV": 5.9, "5 eV": 8.4}, "plasmonic_quality_−ε1/ε2_at_633_nm": 0.45, "colour_CIELAB": {"L*": 71, "a*": 9, "b*": -7, "C*": 12}, "sunlight_absorbed_by_an_opaque_piece_percent": 40, "daylight_through_a_10_nm_film_percent": 44, "absorption_of_a_small_sphere_in_water_um2_per_um3": {"400 to 700 nm": 29, "700 to 1350 nm": 7.5}, "mean_interband_ε2_from_800_to_2500_nm": 30}, "ground_state": {"method": "r²SCAN", "program": "dft", "energy_above_hull_meV_per_atom": 51, "magnetic_order": "none"}, "notes_on_the_results": {"notes": ["The mean ε₁ first rises through zero at 2.21 eV, but with an ε₂ of 8.4 that is too damped to count as a plasmon. The lowest zero that is sharp, or has little loss, is the plasmon at 11.48 eV.", "Up to 8 eV, the mean ε₂ of the transitions between bands has local peaks of 12 at 2.6 eV, 10 at 4.8 eV and 8.9 at 6.0 eV. It is already over 1 at 0.3 eV, the lowest energy that is looked at, so no onset is given. A clear window, in which it stays under 1 just above the plasmon, is looked for only where the plasmon lies under 5 eV.", "Between 0.5 and 5 eV, a small sphere of it in water absorbs with its most prominent peak at 2.88 eV, where its cross-section for each volume is 48 μm² per μm³ and ε is −2.2 + 6.1i. By 5 eV that cross-section has risen further, to 58. The sphere's plasmon needs ε₁ near −3.5 and a small ε₂."]}, "run_times": {"this_property": ["r²SCAN single point with independent-particle optics (4 atoms, 9×9×9 k-mesh, 77 bands, k·p interpolation between the k-points): 41 s on 4 vCPUs (Intel Xeon)."]}}